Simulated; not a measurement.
{"formula": "Tl4NpO5", "space_group": "I4/m", "property": "Mössbauer parameters", "of": {"nucleus": "237Np"}, "method": {"name": "r²SCAN", "program": "dft", "known_error": "In our tests its isomer shifts missed 6 measured ones by 6 mm/s on average, of a range of 92."}, "notes": ["The parameters are for atoms at rest. They are calculated with harder PAW data than usual. Velocities are for the γ ray of 59.54 keV. They are calculated without the U, on the structure and in the magnetic order that r²SCAN+U gave. The coupling is eQVzz, for the ground level's tabulated quadrupole moment Q of +3886 mb (Stone, IAEA, INDC(NDS)-0833, 2021).", "The isomer shift is against NpAl₂, from the density at the nucleus by a straight line that is fitted to the measured shifts of 6 sites. So few sites, of which only one is in a metal, make the known error itself unsure. The one of Np(VI) was missed by 16 mm/s when it was left out of the fit. We haven't compared this nucleus's calculated couplings with measured ones.", "Spin–orbit coupling is left out, which can move the gradients at and beside Tl and Np. In our tests it moved some heavy elements' by next to nothing, and Bi's in Bi₂Se₃ by over half.", "The gradients are those of the magnetic state, whose order, uneven filling of the orbitals or slight distortion can give a site a gradient or an asymmetry that the structure's symmetry forbids.", "The line was fitted to shifts from −57 to +35 mm/s, so one outside that range may be further off.", "The remaining notes are on the crystal's structure and ground state.", "The ground state's moments on neptunium are the spins alone, without the orbital moments that spin–orbit coupling brings. The real moments on neptunium, and their order, may be quite different, or they may vanish.", "With spin–orbit coupling a gap in r²SCAN+U is usually too narrow, so it needn't be nearer the real one than the gap without.", "r²SCAN+U can choose the wrong magnetic order, or give one to a crystal that really has none."], "caution": "The crystal's structure or ground state is in some doubt; see the notes after the results.", "structure": {"cell": {"a": 9.418, "c": 4.381}, "sites": [["Tl", "8h", 0.1977, 0.4102, 0], ["Np", "2a", 0, 0, 0], ["O", "2b", 0, 0, 0.5], ["O", "8h", 0.1446, 0.8405, 0]], "relaxed_in": "r²SCAN+U (U = 1 eV on Np)", "starting_structure": "a calculated one, made by putting other elements into a structure from the Materials Project or the Crystallography Open Database and relaxing it with the learned potential PET-OMat"}, "values": {"sites": {"Np": {"isomer_shift_mm_per_s": -59, "quadrupole_coupling_mm_per_s": null}}}, "ground_state": {"method": "r²SCAN+U", "program": "dft", "energy_above_hull_meV_per_atom": 0, "magnetic_order": "antiferromagnetic"}, "notes_on_the_results": {"notes": ["At Np the calculation gives a quadrupole coupling eQVzz of −11.14 mm/s, from Vzz = −5.69 along c (towards a neighbouring O) and η = 0.00, with Vzz in 10²¹ V/m².", "No quadrupole coupling is given as a value, since the f shell may be partly filled, and this calculation can't be relied on for which of its orbitals are filled.", "No hyperfine field is given, since at Np it usually comes mostly from the 5f electrons' orbital moment, which needs spin–orbit coupling.", "The remaining notes are on the crystal's structure and ground state.", "The electrons with a U may settle in several states, and this is the lowest that a search found in this cell."]}, "run_times": {"this_property": ["r²SCAN single point, 2 runs (20 atoms, spin-polarised): 27 s (36 k-points) and 2.1 min (112 k-points) on 16 vCPUs.", "r²SCAN single point with electric field gradients (20 atoms, 112 k-points, spin-polarised, 800 eV cutoff): 2.4 min on 16 vCPUs (AMD EPYC).", "Together these used 79 vCPU-minutes."]}}